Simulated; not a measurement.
{"formula": "Sr2InNbO6", "space_group": "P2_1/c", "property": "orbital make-up of the electronic states", "method": {"name": "r²SCAN, with Löwdin's projections of the states", "program": "our DFT code", "known_error": "In our tests on 61 crystals, our DFT code and VASP agreed within 0.05 eV on a centre and 1 point on a share nine times in ten, but another choice of orbitals often changes a share by 10 to 60% of itself, and typically moves a centre by 0.1 eV, or by 0.3 for an early metal's d and 0.7 for a metal's p."}, "notes": ["Our DFT code projects the states on free atoms' orbitals, made orthogonal by Löwdin's method, and our own script averages over energy, so counts and shares are approximate.", "A shell's centre is the mean energy of the middle 80% of its filled states, over all its element's atoms, and its marks are the means around their 10% and 90% points. Its count includes its share of the bonds, so a formally empty shell has one too.", "What a shell has below the lowest energy that is counted, as in the 2s bands of N, O and F, is left out, so its count can be short.", "Energies are from the valence-band top, and states are counted down to −12 eV, or −17 for In 5s. A shell may have gaps between its marks, so its centre is a mean and needn't be a level. Weight in a distant band can pull a mark far out, and the centre too.", "The shares of the highest filled and the lowest empty state are means over any states that are degenerate with them. Those within 0.3 eV can differ, since a flatter band nearby can outweigh that state.", "The rest of the states lies in shells that aren't named, such as most elements' outer s, or in no orbital, as between the atoms. Most metals' empty p shells aren't projected on, so their neighbours' counts and shares take in part of that weight.", "The empty d shell of Sr is projected on for the shares, and not for the counts.", "The d shell of Sr is wide enough to take in part of the neighbours' states, so its weight in the filled states can be too high.", "These states are calculated without spin–orbit coupling, which would split In 5p.", "The remaining notes are on the crystal's structure and ground state.", "In a wide-gap oxide of Ti, V, Nb, Ta, Mo or W, the gap in r²SCAN is typically 0 to 15% below the measured edge of absorption, by our tests."], "caution": "The crystal's structure or ground state is in some doubt; see the notes after the results.", "structure": {"cell": {"a": 5.735, "b": 5.77, "c": 9.946, "beta": 125.29}, "sites": [["Sr", "4e", 0.2435, 0.0303, 0.7496], ["In", "2a", 0, 0, 0], ["Nb", "2d", 0.5, 0, 0.5], ["O", "4e", 0.1909, 0.206, 0.4646], ["O", "4e", 0.2578, 0.7258, 0.4622], ["O", "4e", 0.3301, 0.0163, 0.2605]], "relaxed_in": "r²SCAN", "starting_structure": "a measured one from the Crystallography Open Database"}, "values": {"filled_shells": {"In 5s": {"electrons_per_atom": 0.5, "centre_eV": -5.03, "lower_mark_eV": -5.5, "upper_mark_eV": -3.2}, "In 5p": {"electrons_per_atom": 0.7, "centre_eV": -3.07, "lower_mark_eV": -4.0, "upper_mark_eV": -1.2}, "Nb 4d": {"electrons_per_atom": 2.6, "centre_eV": -3.18, "lower_mark_eV": -4.3, "upper_mark_eV": -2.1}, "O 2p": {"electrons_per_atom": 5.1, "centre_eV": -1.61, "lower_mark_eV": -3.8, "upper_mark_eV": -0.3}}, "shares_within_0.3_eV_of_the_valence_band_top_percent": {"O 2p": 95, "Sr 4d": 2, "the rest": 3}, "shares_within_0.3_eV_of_the_conduction_band_bottom_percent": {"Nb 4d": 66, "O 2p": 19, "Sr 4d": 5, "In 5s": 3, "In 5p": 2, "the rest": 6}, "shares_of_the_highest_filled_state_percent": {"O 2p": 96, "Sr 4d": 2, "the rest": 3}, "shares_of_the_lowest_empty_state_percent": {"Nb 4d": 58, "In 5s": 16, "O 2p": 14, "Sr 4d": 3, "the rest": 10}}, "ground_state": {"method": "r²SCAN", "program": "our DFT code", "energy_above_hull_meV_per_atom": 0, "magnetic_order": "none"}, "notes_on_the_results": {"notes": ["The remaining notes are on the crystal's structure and ground state.", "Learned potentials relaxed some other structures of this formula and put them higher, and DFT didn't calculate them, so one may still be lower."]}, "run_times": {"this_property": ["Our DFT code, r²SCAN single point with density of states, 2 runs (20 atoms, 75 k-points, 700-point k-mesh for the density of states): 27 to 31 s each on 16 vCPUs (AMD EPYC).", "Of these, the runs added for the analysis of the shells used 7.2 vCPU-minutes.", "Of these, the runs added for the analysis of the band edges used 8.3 vCPU-minutes."]}}